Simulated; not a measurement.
{"formula": "Li2CuSn", "space_group": "F-43m", "property": "plasma frequency and Fermi velocity", "method": {"name": "r²SCAN", "program": "The DFT code and BoltzTraP2 26.3.1", "known_error": "In our tests on 28 metals, its plasma frequencies missed the measured ones by 13% in the median and were mostly too high, most of all in the magnets Fe and FeSn, at 1.7 and 2.6 times the measured."}, "notes": ["BoltzTraP2 interpolated the bands from 120 irreducible k-points. The sums over the Fermi surface are at 300 K, without spin–orbit coupling. The plasma frequency is Drude's, unscreened. All electrons are taken to have one mean free path λ, which isn't calculated. Correlations that make electrons heavier are left out."], "structure": {"cell": {"a": 6.257}, "sites": [["Li", "4a", 0, 0, 0], ["Li", "4c", 0.25, 0.25, 0.25], ["Cu", "4b", 0.5, 0.5, 0.5], ["Sn", "4d", 0.75, 0.75, 0.75]], "relaxed_in": "r²SCAN", "starting_structure": "a measured one from the Crystallography Open Database"}, "values": {"plasma_frequency_eV": 6.87, "rms_fermi_velocity_1e5_m_per_s": 10.5, "resistivity_times_mean_free_path_1e-16_ohm_m2": 11.1}, "ground_state": {"method": "r²SCAN", "program": "dft", "energy_above_hull_meV_per_atom": 0, "magnetic_order": "none"}, "notes_on_the_results": {"notes": ["On their own k-mesh, these sums have 0.25 states per eV and atom at the Fermi level."]}, "run_times": {"this_property": ["r²SCAN single point with band energies, 3 runs (4 atoms, 9×9×9 k-mesh): from 6 s (bands at 56 k-points) to 9 s (bands at 320 k-points) on 4 vCPUs (AMD EPYC), summing to 22 s.", "BoltzTraP2, band interpolation and Boltzmann transport, 2 runs (4 atoms, 3 bands): 8 s (56 irreducible k-points) and 8 s (120 irreducible k-points) on 4 vCPUs (AMD EPYC).", "Together these used 2.5 vCPU-minutes."]}}